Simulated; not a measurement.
{"conductor": "CoSi2 (fluorite)", "grain_boundary": "asymmetric 35.4° boundary (1 -4 1)/(-11 -4 5) (Σ27)", "series": ["Asymmetric high-angle grain boundaries in CoSi2 (fluorite)", "The asymmetric 35.4° boundary (1 -4 1)/(-11 -4 5) (Σ27) in cubic conductors"], "method_of_the_energies": "Plane-wave PAW DFT in our DFT code, at 0 K, without vibrations or spin–orbit coupling. The periodic cell has 426 atoms, and two boundaries about 15 Å apart, which an inversion makes alike. r²SCAN relaxed its atoms (to 0.015 eV/Å, on a coarser mesh, and without the program's test for saddles) and its third vector. The energies are single points on a mesh of 12 k-points in the whole zone, in a single layer along the normal, with a Gaussian smearing of 0.15 eV extrapolated to none, and with the search for lower electronic states on. Those in PBEsol and RPBE are on r²SCAN's structures, scaled evenly to each method's own bulk volume. The plane waves fade out smoothly around 510 eV in r²SCAN, 450 eV in PBEsol and 450 eV in RPBE. The boundary's energy is the excess over the perfect crystal, on the same k-points in the plane, so that much of their error cancels.", "method_of_the_resistance": "Landauer transmission at zero bias between two semi-infinite perfect crystals, from plane-wave PAW DFT in our DFT code, in r²SCAN, PBEsol and LAK (the meta-GGA of Lebeda, Aschebrock and Kümmel), all on one structure. The junction's potential comes from a slab of 651 atoms, with about 15 Å or more of each crystal, k-points that span 38 Å or more, a Gaussian smearing of 0.1 eV and no search for lower electronic states. Each crystal's potential comes from a bulk run of its own. The plane waves fade out smoothly around 510 eV in r²SCAN, 390 eV in PBEsol and 570 eV in LAK. The conductance per area, G, is averaged over the electrons' energies at 300 K, with the atoms at rest, and is summed over 32 inequivalent k-points in r²SCAN, on a fixed mesh of 10×6. With G₁ and G₂ the perfect crystals' ballistic conductances, the specific resistance is 1/G − (1/G₁ + 1/G₂)/2, a formula that takes the arriving electrons' directions to be randomised. 1 fΩ m² is 10⁻¹⁵ Ω m². The junction is one boundary of the periodic cell, cut midway to the next on each side, and not relaxed again. The program's second, refined self-consistent run was left out.", "structure_found_by": "Learned potentials only proposed the structures. 4 independent searches, and one more from their best, made 5,498 trials on the learned PET-MAD-XS, many with annealing, that varied the grains' slide and the boundary's number of atoms, and exchanged unlike atoms, at the crystal's own composition. The learned PET-MAD ranked the best, and another learned potential annealed the lowest again. r²SCAN relaxed 29 candidates, and this is the lowest that ended soundly, as the relaxation's mesh ranked them. No larger repeat was tried, and the search kept the boundary to a layer about 10 Å thick.", "tests": "These tests began from our usual meshes, which have a single layer of k-points along the normal. We tested one randomly drawn high-angle boundary in each of nine conductors, in r²SCAN. Grains about 1.7 times as thick changed the energy by at most 3%. Outside MoSi2, they changed the resistance by 4% in Cu and by under 2% in the rest. In six, 18 Å of each crystal in place of 11, and a finer sum over k-points, each changed the resistance by under 1%. MoSi2's changed by 7% with a longer slab and by 2% with a finer sum. Searches twice as long, from other seeds, changed the energy by at most 1.9% for eight boundaries in elemental metals and eight in compounds, but two of their resistances by 5 and 9%. For one boundary each in CoAl, RhAl, IrAl, NiSi and NiSi2, 22 Å of each crystal in place of 15 changed the resistance by at most 0.4%, though a crystal's potential had strayed by up to 0.5 eV. On 15 ordered grain boundaries in 11 conductors, 25 Å of each crystal in the slab changed the resistance by at most 0.5%. As a second code, SIESTA with TBtrans repeated 21 of our smaller general boundaries and faults in PBEsol, on the same structures and by the same formula. Of those, 9 had guests, and all were drawn at random. Our DFT code's whole resistance differed from SIESTA's by a median 0.9%, and by at most 19%.", "lab_check": "We found no usable measurement of the resistance of a boundary or fault in such a compound. On elemental metals' clean boundaries this method missed its lab check, as in earlier studies, since real polycrystals resisted up to several times as much. These energies haven't been compared with measurements.", "geometry": {"chosen": "At random, from the boundaries with unlike planes on the two sides that fit a small periodic cell, are turned by over 15° and lie over 10° from a symmetric one, leaving out those near Σ3 to Σ11. It stands for a general boundary, but isn't a draw from a real film's.", "lower grain": {"plane": "(1 -4 1)", "along_x": "[1 0 -1]"}, "upper grain": {"plane": "(-11 -4 5)", "along_x": "[1 -4 -1]"}, "disorientation_deg": 35.4, "that_smallest_equivalent_rotation's_axis_from_the_boundary's_normal_deg": 18, "sigma": 27, "largest_strain_of_either_grain_in_the_plane_percent": 0.0, "r²SCAN_lattice_constants_A": [5.316, 5.316, 5.316]}, "doubts": ["Some of these results are doubtful; see the notes after them."], "energy_J_m2": {"r²SCAN": 1.47, "PBEsol": 1.34, "RPBE": 1.17}, "resistance": {"r²SCAN": {"specific_resistance_fOhm_m2": 2.27, "conductance_per_fOhm_m2": 0.2839, "perfect_crystal's_ballistic_conductance_per_fOhm_m2": {"lower grain": 0.796, "upper grain": 0.804}, "percent_of_channels_reflected": {"lower grain": 64.3, "upper grain": 64.7}, "percent_that_must_reflect_for_want_of_a_channel_at_the_same_wavevector_of_this_cell": {"lower grain": 4.0, "upper grain": 5.0}, "change_in_the_resistance_on_every_other_k_point_percent": 0.1}, "PBEsol": {"specific_resistance_fOhm_m2": 2.17, "conductance_per_fOhm_m2": 0.2931, "perfect_crystal's_ballistic_conductance_per_fOhm_m2": 0.809, "percent_of_channels_reflected": 63.8, "percent_that_must_reflect_for_want_of_a_channel_at_the_same_wavevector_of_this_cell": 5.0, "change_in_the_resistance_on_every_other_k_point_percent": 0.2}, "LAK": {"specific_resistance_fOhm_m2": 2.39, "conductance_per_fOhm_m2": 0.2743, "perfect_crystal's_ballistic_conductance_per_fOhm_m2": {"lower grain": 0.789, "upper grain": 0.799}, "percent_of_channels_reflected": {"lower grain": 65.2, "upper grain": 65.7}, "percent_that_must_reflect_for_want_of_a_channel_at_the_same_wavevector_of_this_cell": {"lower grain": 4.0, "upper grain": 5.0}, "change_in_the_resistance_on_every_other_k_point_percent": 0.0}}, "its_range_across_methods_as_percent_of_their_mean": 9.3, "resistivity_that_one_such_boundary_across_a_line_every_10_nm_would_add_uOhm_cm": {"r²SCAN": 22.7, "PBEsol": 21.7, "LAK": 23.9}, "resistance_over_that_of_a_wall_that_scatters_every_electron_at_random": {"r²SCAN": 1.8, "PBEsol": 1.8, "LAK": 1.9}, "copper_by_the_same_methods": {"of": "the same boundary", "specific_resistance_fOhm_m2": {"r²SCAN": 0.167, "PBEsol": 0.168, "LAK": 0.171}, "this_one's_over_that": {"r²SCAN": 14, "PBEsol": 13, "LAK": 14}}, "another_form_of_this_boundary": {"about": "In r²SCAN, the highest form on which one of the searches ended, as the relaxation's mesh ranked them.", "energy_J_m2": 1.53, "specific_resistance_fOhm_m2": 1.89}, "the_boundary": {"about": "In r²SCAN, against the perfect crystal with as many atoms. An atom is disturbed if its dozen or so nearest neighbours lie, as a root mean square, over 0.23 Å from their places on either side, where one of the wrong element counts as missing.", "repeat's_area_A2": 179.8, "excess_volume_A3_per_A2": 0.17, "disturbed_atoms_per_nm2": 62.8, "thickness_of_their_layer_A": 10.1, "change_in_pairs_within_2.48_A_per_nm2": {"Si–Si": 11.1, "Si–Co": -18.4, "Co–Co": 0.0}, "shortest_distances_A": {"Si–Si": {"here": 2.31, "in_the_bulk": 2.66}, "Si–Co": {"here": 2.18, "in_the_bulk": 2.3}, "Co–Co": {"here": 2.51, "in_the_bulk": 3.76}}, "roomiest_hole's_distance_to_its_atoms_A": {"here": 2.43, "in_the_bulk": 2.3}}, "structure": {"repeat_in_the_plane_A": [[11.276, 0.0, 0.0], [3.7587, 15.9466, 0.0]], "lower_crystal": {"fills_the_heights_below_A": -0.313, "vectors_A": [[-3.7587, 0.0, 0.0], [0.0, -15.9466, 0.0], [1.8793, -6.2015, 0.6264]], "atoms_A": [["Co", 1.879, 7.973, 0.0], ["Si", 1.879, 10.188, -0.626], ["Si", 1.879, 14.618, -1.879]]}, "atoms_between_A": [["Si", 11.308, 11.915, -0.093], ["Si", 3.766, 11.96, -0.063], ["Co", 9.438, 7.949, -0.04], ["Si", 7.536, 11.965, -0.02], ["Co", 1.879, 7.973, 0.0], ["Si", 7.499, 3.981, 0.02], ["Co", 5.597, 7.998, 0.04], ["Si", 11.269, 3.987, 0.063], ["Si", 3.727, 4.031, 0.093], ["Si", 13.164, 13.706, 0.575], ["Si", 9.421, 13.706, 0.579], ["Si", 5.641, 13.732, 0.584], ["Co", 7.503, 1.76, 0.636], ["Si", 9.398, 5.751, 0.674], ["Co", 3.738, 1.798, 0.678], ["Co", 11.275, 1.773, 0.677], ["Si", 1.866, 5.78, 0.682], ["Si", 5.579, 5.79, 0.69], ["Co", 9.45, 11.478, 1.18], ["Co", 13.168, 11.485, 1.184], ["Co", 5.635, 11.51, 1.211], ["Si", 11.298, 15.478, 1.212], ["Si", 7.533, 7.526, 1.225], ["Si", 3.757, 15.486, 1.228], ["Si", 7.516, 15.511, 1.243], ["Si", 11.285, 7.521, 1.281], ["Si", 3.729, 7.599, 1.351], ["Si", 9.441, 9.269, 1.861], ["Si", 9.381, 1.293, 1.874], ["Co", 7.48, 5.311, 1.882], ["Si", 5.604, 9.325, 1.896], ["Si", 5.628, 1.339, 1.899], ["Si", 13.159, 9.292, 1.904], ["Si", 1.875, 1.346, 1.941], ["Co", 11.286, 5.302, 1.946], ["Co", 3.697, 5.391, 2.002], ["Si", 7.564, 11.044, 2.398], ["Si", 3.754, 11.094, 2.416], ["Co", 9.422, 15.043, 2.446], ["Si", 11.301, 11.024, 2.456], ["Co", 13.165, 14.995, 2.486], ["Co", 5.629, 15.031, 2.489], ["Si", 7.473, 3.091, 2.513], ["Si", 3.741, 3.132, 2.539], ["Si", 11.273, 3.075, 2.575], ["Si", 9.456, 12.816, 3.05], ["Si", 13.189, 12.788, 3.076], ["Si", 5.627, 12.815, 3.078], ["Si", 9.363, 4.812, 3.102], ["Co", 7.544, 8.852, 3.117], ["Si", 5.615, 4.896, 3.164], ["Co", 11.309, 8.82, 3.196], ["Si", 1.85, 4.916, 3.283], ["Co", 3.71, 9.0, 3.374], ["Si", 7.55, 14.586, 3.692], ["Si", 3.761, 14.479, 3.692], ["Si", 7.456, 6.631, 3.725], ["Si", 11.273, 14.574, 3.726], ["Co", 9.32, 2.596, 3.775], ["Co", 5.61, 2.678, 3.809], ["Si", 11.265, 6.599, 3.816], ["Si", 3.627, 6.708, 3.862], ["Co", 1.926, 2.696, 3.889], ["Co", 7.564, 12.354, 4.267], ["Si", 5.678, 8.448, 4.28], ["Si", 5.672, 0.417, 4.304], ["Si", 9.343, 0.396, 4.312], ["Co", 11.348, 12.365, 4.318], ["Si", 1.96, 0.434, 4.336], ["Si", 9.404, 8.382, 4.377], ["Co", 3.718, 12.18, 4.46], ["Si", 13.102, 8.469, 4.618], ["Si", 11.25, 2.156, 4.965], ["Si", 7.575, 10.17, 4.97], ["Co", 9.315, 6.079, 4.993], ["Co", 5.524, 6.269, 5.037], ["Si", 11.282, 10.169, 5.038], ["Si", 7.442, 2.144, 5.08], ["Si", 3.797, 2.214, 5.113], ["Co", 1.825, 6.243, 5.318], ["Si", 5.707, 11.944, 5.45], ["Si", 9.446, 11.899, 5.49], ["Co", 3.788, 15.866, 5.496], ["Si", 3.713, 10.043, 5.521], ["Co", 7.64, 15.907, 5.596], ["Si", 9.258, 3.868, 5.628], ["Si", 5.567, 3.997, 5.666], ["Co", 11.188, 15.824, 5.7], ["Si", 13.088, 11.829, 5.705], ["Si", 1.953, 3.968, 5.795], ["Si", 7.436, 5.721, 6.121], ["Si", 7.683, 13.653, 6.154], ["Si", 3.872, 13.678, 6.195], ["Si", 11.127, 5.546, 6.204], ["Si", 11.317, 13.578, 6.278], ["Co", 9.422, 9.723, 6.308], ["Si", 3.82, 5.725, 6.467], ["Si", 5.493, 8.005, 6.595], ["Si", 13.172, 15.584, 6.649], ["Si", 5.707, 15.366, 6.65], ["Co", 12.938, 9.782, 6.714], ["Si", 9.445, 7.468, 6.756], ["Co", 11.228, 3.4, 6.899], ["Si", 12.11, 7.61, 6.942], ["Co", 7.285, 3.427, 7.08], ["Si", 9.347, 15.279, 7.102], ["Co", 5.816, 13.172, 7.317], ["Co", 3.91, 3.562, 7.347], ["Si", 11.342, 1.129, 7.44], ["Si", 3.848, 1.235, 7.459], ["Co", 9.531, 12.995, 7.499], ["Si", 7.601, 9.624, 7.527], ["Si", 7.48, 1.01, 7.654], ["Si", 5.63, 10.974, 7.701], ["Co", 4.05, 9.42, 7.778], ["Co", 7.341, 7.377, 7.825], ["Si", 9.308, 2.744, 7.879], ["Si", 11.054, 9.99, 7.931], ["Co", 12.254, 12.048, 7.937], ["Si", 3.115, 7.451, 7.995], ["Si", 1.842, 2.759, 8.02], ["Si", 13.53, 13.815, 8.095], ["Si", 6.547, 5.281, 8.299], ["Si", 7.713, 12.196, 8.447], ["Co", 2.037, 0.479, 8.666], ["Co", 9.489, 0.596, 8.697], ["Si", 10.718, 4.524, 8.769], ["Si", 4.724, 14.263, 8.951], ["Si", 13.598, 10.445, 8.966], ["Co", 4.401, 5.866, 8.981], ["Co", 12.541, 8.327, 9.006], ["Si", 8.866, 6.248, 9.048], ["Si", 5.443, 8.001, 9.049], ["Co", 9.142, 10.503, 9.073], ["Si", 6.344, 2.57, 9.115], ["Co", 4.712, 0.229, 9.274], ["Si", 10.531, 12.333, 9.365], ["Co", 8.182, 4.133, 9.395], ["Si", 2.939, 4.26, 9.477], ["Si", 7.049, 14.496, 9.631], ["Co", 5.969, 12.499, 9.726], ["Si", 11.224, 6.648, 9.737], ["Si", 7.952, 8.555, 9.8], ["Si", 4.726, 10.459, 9.93], ["Si", 0.154, 0.556, 9.931], ["Co", 7.174, 0.609, 10.025], ["Co", 14.127, 14.527, 10.082], ["Si", 12.889, 12.601, 10.168], ["Si", 8.777, 2.132, 10.174], ["Si", 10.562, 9.032, 10.207], ["Si", 2.431, 6.63, 10.278], ["Co", 4.391, 2.706, 10.299], ["Si", 9.818, 14.62, 10.333], ["Si", 5.641, 4.579, 10.405], ["Co", 12.258, 4.782, 10.526], ["Si", 7.273, 10.873, 10.702], ["Si", 2.93, 0.908, 10.732], ["Co", 9.409, 7.231, 11.003], ["Co", 6.061, 8.917, 11.011], ["Si", 11.121, 2.935, 11.038], ["Si", 4.113, 12.895, 11.053], ["Co", 2.874, 10.97, 11.145], ["Si", 12.223, 15.002, 11.2], ["Si", 4.838, 6.944, 11.231], ["Si", 12.964, 9.03, 11.265], ["Si", 8.087, 5.244, 11.307], ["Co", 10.985, 13.021, 11.404], ["Si", 9.725, 11.119, 11.48], ["Si", 5.478, 1.065, 11.493], ["Co", 7.934, 15.133, 11.611], ["Si", 2.359, 3.188, 11.671], ["Si", 6.619, 13.198, 11.845], ["Co", 1.039, 1.29, 11.907], ["Si", 10.497, 5.326, 11.984], ["Co", 9.148, 3.361, 11.995], ["Si", 14.811, 15.267, 12.141], ["Si", 7.341, 7.413, 12.193], ["Si", 4.145, 9.349, 12.232], ["Si", 7.872, 1.363, 12.305], ["Co", 2.921, 7.387, 12.357], ["Co", 6.118, 5.445, 12.364], ["Si", 12.251, 11.371, 12.4], ["Co", 10.948, 9.382, 12.408], ["Si", 4.835, 3.478, 12.528], ["Si", 9.141, 13.495, 12.685], ["Si", 1.658, 5.505, 12.722], ["Co", 7.895, 11.55, 12.785], ["Si", 6.036, 15.548, 12.907], ["Co", 4.777, 13.626, 13.122], ["Si", 6.659, 9.647, 13.149], ["Si", 10.401, 1.703, 13.171], ["Si", 9.801, 7.569, 13.182], ["Si", 3.515, 11.69, 13.276], ["Co", 12.899, 15.73, 13.308], ["Si", 7.32, 3.764, 13.415], ["Si", 11.648, 13.781, 13.472], ["Co", 6.044, 1.845, 13.547], ["Si", 4.187, 5.829, 13.563], ["Si", 12.319, 7.857, 13.606], ["Co", 2.931, 3.909, 13.735], ["Si", 8.54, 15.849, 13.738], ["Si", 9.15, 9.96, 13.861], ["Si", 1.667, 1.99, 13.999], ["Co", 11.071, 5.936, 14.07], ["Si", 6.025, 11.989, 14.134], ["Si", 9.796, 4.032, 14.204], ["Co", 7.931, 8.047, 14.315], ["Co", 4.769, 10.062, 14.329], ["Si", 14.139, 14.057, 14.338], ["Si", 6.692, 6.123, 14.472], ["Co", 12.869, 12.112, 14.486], ["Si", 3.54, 8.129, 14.504], ["Si", 7.271, 0.186, 14.588], ["Si", 11.622, 10.188, 14.599], ["Co", 9.78, 14.202, 14.771], ["Si", 4.161, 2.259, 14.796], ["Si", 8.483, 12.29, 14.92], ["Co", 2.898, 0.334, 14.997], ["Si", 1.07, 4.324, 15.073]], "upper_crystal": {"fills_the_heights_above_A": 15.101, "vectors_A": [[11.276, 0.0, 0.0], [3.7587, 15.9466, 0.0], [-3.1322, 2.0672, 0.2088]], "atoms_A": [["Co", 2.898, 0.334, 14.997], ["Si", 1.645, 1.958, 13.953], ["Si", -0.861, 5.206, 11.864]]}}, "notes_on_the_results": {"doubts": ["Atoms in the middle between the two boundaries lie up to 0.2 Å from the crystal's sites, so the junction is strained where it meets the perfect crystals, and a longer cell may give other values.", "The disturbed atoms spread over 10 Å, which leaves on average only 5 Å of undisturbed crystal between one boundary and the next, so thicker grains may give other values.", "In PBEsol: a crystal's potential in the slab strays from its bulk's by over 0.15 eV somewhere, so the slab may be too short."]}, "run_times": ["r²SCAN relaxation of the bulk, in our DFT code (3 atoms): 9 s on 16 vCPUs (AMD EPYC).", "search for the boundary's low forms, on the learned potentials PET-MAD-XS and PET-MAD, 5 runs: 10,944 to 11,059 s each on 32 vCPUs (AMD EPYC, Intel Xeon).", "anneals by molecular dynamics, and relaxations with a learned potential, and not DFT, 3 runs (426 to 468 atoms): 622 to 811 s each on one shared H100.", "r²SCAN relaxation of a form of the boundary, in our DFT code, 29 runs (426 to 468 atoms): 20 to 44 s each on one H100.", "r²SCAN single points of the grains' perfect crystals, in our DFT code (3 atoms): 11 s on 16 vCPUs (Intel Xeon 6975P-C).", "r²SCAN single point of the bicrystal, in our DFT code, 2 runs (426 to 468 atoms): 103 to 142 s each on one H100.", "r²SCAN single points of the grains' perfect crystals, in our DFT code (3 atoms): 12 s on one H100.", "PBEsol relaxation of the bulk, in our DFT code (3 atoms): 7 s on 16 vCPUs (AMD EPYC).", "PBEsol single point of the bicrystal, in our DFT code (426 atoms): 51 s on one H100.", "PBEsol single points of the grains' perfect crystals, in our DFT code (3 atoms): 13 s on one H100.", "RPBE relaxation of the bulk, in our DFT code (3 atoms): 10 s on 16 vCPUs (AMD EPYC).", "RPBE single point of the bicrystal, in our DFT code (426 atoms): 54 s on one H100.", "RPBE single points of the grains' perfect crystals, in our DFT code (3 atoms): 25 s on one H100.", "r²SCAN transmission in our DFT code, 2 runs (651 to 672 atoms): 963 to 984 s each on one H100.", "PBEsol transmission in our DFT code (651 atoms): 612 s on one H100.", "LAK transmission in our DFT code (651 atoms): 1,208 s on one H100."]}